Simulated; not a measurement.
{"material": "amorphous HfO₂", "defect": "interstitial Ti", "method": "These results are calculated by density functional theory, in the hybrid HSE06 unless a key names another functional. The film is modelled by 6 periodic cells, with no surface, which were chosen from 12 for a low energy and a wide gap. First the learned potential PET-MAD-S 1.6 quenched them from the melt at about 70 K/ps, with springs to keep hot anions from pairing. r²SCAN then aged each by keeping whichever of over 100 local disturbances lowered it, and r²SCAN+rVV10 relaxed it to zero stress. Plain r²SCAN then relaxed its atoms once more. Each site is a random hollow of a cell. The film only relaxes about the defect, and isn't melted or annealed with it, so an impurity that was there during growth may be bonded otherwise. The search can move the defect by a bond or more, and to another place at each charge. Our plane-wave PAW DFT code relaxed each charge at fixed volume and spin, first in r²SCAN (500 eV) from distorted starts and from the neighbouring charges' structures, and then in HSE06 (450 eV) from the best of those, at Γ. Spin–orbit coupling and zero-point motion are left out. Charged cells have Kumagai and Oba's correction, and vertical levels that of Gake et al., both in our own code, with the film's dielectric constants from perturbation theory in r²SCAN, at Γ in one to three of its cells.", "known_error": "In our tests, mostly on vacancies, H and main-group guests in oxides and nitrides, a site's thermodynamic level in HSE06 moved by 0.05 eV in VASP at the same structures (root mean square), by 0.2 in a cell four times as large, and by 0.2 with 60% more starts, which moved a mean of six sites by 0.1. Most hardly moved, and a few by 1 eV or more. Those starts moved HSE06's vertical levels by 0.4 eV, and formation energies in both HSE06 and r²SCAN by 0.2, apart from two sites in Si₃N₄. Where we compared them, HSE06's gaps of such cells lay from about 1.5 eV under measured ones (SiO₂ and AlN) to about 1 over (Nb₂O₅), so whether a level near an edge is in a real film's gap isn't settled.", "check_against_measurements": "In HSE06, eleven vertical levels in amorphous oxides were 0.9 eV from measured absorption, photoemission and detrapping energies (root mean square), which misses our bar of 0.6, though an absorption also has the attraction that these leave out. The error in a change was 1.2 eV, against 2.1 for predicting none. HSE06's thermodynamic levels in two silicate glasses failed against redox potentials in melts: under 80% of pairs were in order, and changes were worse than predicting none. A melt compensates each charge and these cells don't, and the errors follow the defect's charge, by about 1 eV for each unit.", "definitions": "A level is the Fermi level at which two relaxed charges are equal in energy, whatever barrier lies between them. A vertical level keeps the atoms of its first charge, and has no attraction between electron and hole. Each method's edges are its own highest filled and lowest empty levels of the same cell with nothing added. They can be tail states, and they and the film's own traps can lie on the miscoordinated atoms that a fast quench leaves. U is the level at which a charge gains an electron less that at which it loses one. It is given only at sites where every carrier is on or beside the defect, and the spin on the Ti changes in both steps with no bond between anions made or broken, so its mean needn't be the difference of the mean levels. A carrier counts as spread if under about half of it lies in a sphere of 15 atoms' volume. So small a cell can't hold a shallow, hydrogen-like state. A state with no unpaired electron is spin-restricted. Each method has its own state of each charge, which is the lowest that it found, except that one with a spread carrier has to be 0.7 eV lower to count, and one with a carrier trapped elsewhere 0.5 eV. Charges that weren't tried can be lower, as the film itself can trap further carriers. A bond is any contact within 0.45 Å of the covalent radii's sum that no third atom bridges at over 80°. Formation energies have the Fermi level at the method's own valence edge, and exchange atoms with ω-Ti. They leave out what the glass itself gained, where undoing the defect shows a gain. If the Ti held all the change, its formal valence would be the charge. An atom's spin or share is that in its Voronoi cell.", "charges_tried": ["+4", "+3", "+2", "+1", "0"], "site": "5 of 6", "place_angstrom": [8.07, 3.85, 10.2], "the_host_cells_atoms_by_number_of_bonds_in_r2scan": {"Hf": {"5": 1, "6": 17, "7": 16, "8": 1, "9": 1}, "O": {"2": 2, "3": 48, "4": 22}}, "structure_before_relaxing_made_from_the_r2scan_host": {"lattice_angstrom": [[11.121, 0.202, -0.323], [0.203, 11.042, -0.149], [-0.323, -0.149, 10.817]], "positions_angstrom": {"Hf1": [4.98, 5.27, 3.17], "Hf2": [10.66, 5.91, 9.07], "Hf3": [10.78, 9.32, 4.62], "Hf4": [8.72, 0.39, 9.89], "Hf5": [2.32, 7.56, 9.04], "Hf6": [1.1, 0.61, 3.82], "Hf7": [5.89, 2.84, 9.09], "Hf8": [9.4, 3.11, 7.99], "Hf9": [2.0, 3.44, 8.98], "Hf10": [10.93, 4.09, 4.29], "Hf11": [3.6, 10.79, 1.56], "Hf12": [7.27, 9.58, 3.83], "Hf13": [7.41, 6.51, 8.43], "Hf14": [3.95, 2.83, 0.96], "Hf15": [3.06, 3.45, 5.33], "Hf16": [5.07, 8.08, 0.46], "Hf17": [4.77, 7.04, 6.09], "Hf18": [9.9, 5.91, 1.85], "Hf19": [1.32, 6.04, 6.31], "Hf20": [1.15, 1.34, 0.29], "Hf21": [9.69, 2.65, 1.61], "Hf22": [2.74, 8.35, 3.7], "Hf23": [10.43, 8.99, 8.41], "Hf24": [6.66, 0.23, 1.15], "Hf25": [2.11, 5.66, 0.87], "Hf26": [8.87, 1.4, 5.24], "Hf27": [3.83, 10.67, 5.91], "Hf28": [0.79, 0.04, 7.75], "Hf29": [7.2, 9.42, 6.94], "Hf30": [5.41, 1.33, 4.02], "Hf31": [8.52, 8.48, 0.38], "Hf32": [6.93, 5.32, 0.62], "Hf33": [4.43, 10.72, 9.2], "Hf34": [6.43, 3.91, 5.71], "Hf35": [0.59, 8.79, 1.26], "Hf36": [8.18, 6.65, 5.09], "O37": [8.67, 4.35, 1.07], "O38": [10.14, 7.97, 1.64], "O39": [5.57, 1.1, 10.1], "O40": [9.6, 5.77, 3.84], "O41": [1.12, 7.64, 5.08], "O42": [0.56, 7.69, 10.29], "O43": [5.56, 6.47, 1.66], "O44": [5.19, 10.17, 0.38], "O45": [9.01, 8.42, 4.2], "O46": [1.25, 2.38, 4.8], "O47": [3.94, 3.25, 9.78], "O48": [5.96, 7.8, 7.59], "O49": [0.91, 9.47, 3.23], "O50": [6.46, 4.76, 9.46], "O51": [1.7, 5.43, 9.55], "O52": [2.92, 0.15, 7.9], "O53": [0.31, 6.98, 7.92], "O54": [10.58, -0.02, 9.11], "O55": [3.12, 10.57, 3.61], "O56": [3.07, 6.75, 7.3], "O57": [9.07, 7.45, 9.44], "O58": [3.5, 6.95, 0.02], "O59": [9.49, 2.67, 3.74], "O60": [3.82, 1.52, 5.39], "O61": [0.0, 3.83, 8.78], "O62": [4.81, 3.33, 3.99], "O63": [5.56, 10.47, 4.6], "O64": [1.73, 7.18, 2.15], "O65": [0.06, 5.55, 0.54], "O66": [4.97, 1.23, 2.02], "O67": [7.13, 9.21, 1.81], "O68": [4.55, 5.03, 5.66], "O69": [10.21, 1.58, 6.78], "O70": [8.44, 3.38, 6.28], "O71": [6.57, 8.01, 5.03], "O72": [6.51, 7.24, 10.26], "O73": [10.36, 2.31, -0.39], "O74": [5.53, 10.49, 7.42], "O75": [10.8, 5.14, 6.0], "O76": [7.87, 2.03, 8.84], "O77": [2.0, 3.34, 0.27], "O78": [7.16, 0.42, 3.14], "O79": [8.53, 7.67, 6.91], "O80": [7.39, 10.06, 10.35], "O81": [1.75, 4.89, 4.66], "O82": [3.7, 8.69, 5.56], "O83": [8.36, -1.0, 8.35], "O84": [6.99, 5.67, 6.59], "O85": [2.42, 1.56, 2.18], "O86": [3.38, 4.58, 2.01], "O87": [4.05, 6.82, 4.01], "O88": [1.18, 1.61, 9.02], "O89": [6.84, 5.29, 4.09], "O90": [5.77, 3.83, 1.31], "O91": [3.92, 8.78, 2.04], "O92": [2.39, 3.99, 7.09], "O93": [8.87, 5.04, 8.53], "O94": [8.27, 1.39, 0.86], "O95": [10.12, 9.84, -0.04], "O96": [8.08, 10.58, 5.48], "O97": [11.11, 1.24, 1.8], "O98": [1.44, 9.28, 8.47], "O99": [1.82, 10.35, 0.72], "O100": [5.49, 3.0, 7.24], "O101": [10.67, 9.74, 6.53], "O102": [1.69, 10.79, 5.66], "O103": [6.91, 2.06, 5.01], "O104": [10.45, 11.26, 4.11], "O105": [3.31, 0.96, -0.1], "O106": [8.13, 6.72, 1.45], "O107": [3.96, 8.71, 9.39], "O108": [11.02, 4.19, 2.27], "Ti109": [8.07, 3.85, 10.2]}}, "gap_in_hse06_ev": 5.72, "gap_in_r2scan_ev": 4.56, "levels": [{"charges": "+4/+3", "above_valence_edge_in_hse06_ev": 2.95, "below_conduction_edge_in_hse06_ev": 2.77, "above_valence_edge_in_r2scan_ev": 2.4}, {"charges": "+3/+2", "above_valence_edge_in_hse06_ev": 4.02, "below_conduction_edge_in_hse06_ev": 1.7, "above_valence_edge_in_r2scan_ev": 3.18}, {"charges": "+2/+1", "above_valence_edge_in_hse06_ev": 4.85, "below_conduction_edge_in_hse06_ev": 0.86, "above_valence_edge_in_r2scan_ev": 3.93}, {"charges": "+1/0", "above_valence_edge_in_hse06_ev": 4.47, "below_conduction_edge_in_hse06_ev": 1.24, "above_valence_edge_in_r2scan_ev": 3.65}, {"charges": "+2/0", "above_valence_edge_in_hse06_ev": 4.66, "below_conduction_edge_in_hse06_ev": 1.05, "above_valence_edge_in_r2scan_ev": 3.79}], "vertical_levels": [{"from_charge": "+4", "to_charge": "+3", "above_valence_edge_in_hse06_ev": 4.1, "below_conduction_edge_in_hse06_ev": 1.61}, {"from_charge": "+3", "to_charge": "+4", "above_valence_edge_in_hse06_ev": 1.77, "below_conduction_edge_in_hse06_ev": 3.95}, {"from_charge": "+3", "to_charge": "+2", "above_valence_edge_in_hse06_ev": 5.01, "below_conduction_edge_in_hse06_ev": 0.71}, {"from_charge": "+2", "to_charge": "+3", "above_valence_edge_in_hse06_ev": 2.99, "below_conduction_edge_in_hse06_ev": 2.72}, {"from_charge": "+1", "to_charge": "+2", "above_valence_edge_in_hse06_ev": 3.4, "below_conduction_edge_in_hse06_ev": 2.32}], "u_by_charge_in_hse06_ev": {"+3": 1.07, "+2": 0.84, "+1": -0.38}, "states_in_hse06": [{"charge": "+4", "unpaired_electrons": 0, "lowest_of_the_charges_tried_at_fermi_levels": "below 2.95 eV", "formation_energy_in_r2scan_ev": -11.07, "correction_included_in_hse06_ev": 2.06, "bonds_of_the_added_Ti": "O at 1.81, O at 1.81, O at 1.88, O at 2.03, O at 2.08, O at 2.44 Å", "unpaired_electrons_tried_in_either_method": [0], "starts": {"HSE06": 1, "r²SCAN": 6}, "largest_force_ev_per_angstrom": 0.021, "relaxed_positions_of_atoms_that_moved_over_0.15_angstrom": {"Hf2": [10.59, 6.05, 9.01], "Hf3": [10.73, 9.18, 4.54], "Hf8": [9.57, 3.62, 7.11], "Hf13": [7.22, 6.58, 8.45], "Hf18": [10.32, 6.25, 2.01], "Hf21": [9.65, 2.51, 1.78], "Hf22": [2.78, 8.47, 3.86], "Hf25": [2.01, 5.51, 0.76], "Hf26": [8.79, 1.09, 4.98], "Hf30": [5.55, 1.37, 4.08], "Hf34": [6.28, 4.03, 5.66], "O37": [8.56, 3.98, 0.65], "O38": [10.06, 8.32, 1.73], "O40": [9.86, 5.88, 3.97], "O45": [8.94, 8.29, 4.2], "O48": [5.86, 7.94, 7.73], "O51": [1.57, 5.38, 9.42], "O53": [0.23, 6.98, 7.78], "O54": [10.43, 0.09, 8.89], "O61": [-0.28, 3.72, 9.02], "O64": [1.19, 6.86, 2.04], "O65": [-0.2, 5.33, 0.4], "O68": [4.37, 5.03, 5.5], "O69": [9.93, 1.79, 6.46], "O70": [8.34, 4.48, 5.84], "O73": [10.47, 2.39, -0.23], "O75": [10.93, 4.74, 6.19], "O76": [8.16, 2.44, 8.93], "O78": [7.31, 0.44, 3.23], "O79": [8.4, 7.54, 6.92], "O84": [6.44, 5.8, 6.7], "O89": [6.72, 5.45, 4.04], "O91": [3.68, 8.73, 1.97], "O94": [8.39, 1.25, 0.83], "O95": [10.18, 9.82, -0.28], "O96": [8.1, 10.42, 5.43], "O103": [7.03, 2.16, 5.17], "O104": [10.49, 11.1, 3.96], "O106": [8.49, 6.51, 1.29], "O108": [10.86, 4.21, 2.22], "Ti109": [9.2, 3.63, 9.94]}}, {"charge": "+3", "unpaired_electrons": 1, "carriers": "on or beside the defect", "lowest_of_the_charges_tried_at_fermi_levels": "above 2.95 eV and below 4.02 eV", "formation_energy_in_r2scan_ev": -8.67, "correction_included_in_hse06_ev": 1.29, "bonds_of_the_added_Ti": "O at 1.88, O at 1.92, O at 2.08, O at 2.08, O at 2.12, O at 2.33 Å", "atoms_with_most_spin": [{"atom": "Ti109", "spin": 0.83}], "unpaired_electrons_tried_in_either_method": [1], "starts": {"HSE06": 1, "r²SCAN": 7}, "largest_force_ev_per_angstrom": 0.036, "relaxed_positions_of_atoms_that_moved_over_0.15_angstrom": {"Hf2": [10.58, 6.04, 9.0], "Hf3": [10.73, 9.16, 4.55], "Hf4": [8.66, 0.46, 9.75], "Hf8": [9.52, 3.59, 7.16], "Hf13": [7.23, 6.57, 8.45], "Hf18": [10.32, 6.25, 2.02], "Hf21": [9.65, 2.52, 1.76], "Hf22": [2.78, 8.45, 3.85], "Hf25": [2.01, 5.52, 0.76], "Hf26": [8.79, 1.09, 4.98], "Hf34": [6.28, 4.02, 5.65], "Hf36": [8.14, 6.51, 5.14], "O37": [8.52, 3.98, 0.73], "O38": [10.07, 8.32, 1.74], "O40": [9.85, 5.88, 3.97], "O45": [8.93, 8.28, 4.21], "O48": [5.85, 7.93, 7.71], "O51": [1.58, 5.38, 9.42], "O53": [0.23, 6.98, 7.79], "O54": [10.44, 0.09, 8.87], "O61": [-0.27, 3.73, 9.01], "O64": [1.2, 6.86, 2.06], "O65": [-0.18, 5.32, 0.42], "O68": [4.37, 5.03, 5.49], "O69": [9.93, 1.78, 6.45], "O70": [8.34, 4.44, 5.81], "O73": [10.44, 2.28, -0.23], "O75": [10.91, 4.74, 6.2], "O76": [8.12, 2.41, 8.87], "O78": [7.3, 0.42, 3.23], "O79": [8.39, 7.56, 6.92], "O84": [6.46, 5.8, 6.69], "O89": [6.72, 5.45, 4.04], "O91": [3.66, 8.73, 1.95], "O94": [8.37, 1.25, 0.86], "O95": [10.2, 9.82, -0.28], "O96": [8.09, 10.41, 5.43], "O103": [7.02, 2.14, 5.18], "O104": [10.49, 11.09, 3.98], "O106": [8.5, 6.53, 1.29], "O108": [10.86, 4.21, 2.24], "Ti109": [9.25, 3.74, 10.0]}}, {"charge": "+2", "unpaired_electrons": 2, "carriers": "on or beside the defect", "lowest_of_the_charges_tried_at_fermi_levels": "above 4.02 eV and below 4.66 eV", "formation_energy_in_r2scan_ev": -5.5, "correction_included_in_hse06_ev": 0.69, "bonds_of_the_added_Ti": "O at 1.97, O at 2.04, O at 2.10, O at 2.13, O at 2.25, O at 2.29 Å", "atoms_with_most_spin": [{"atom": "Ti109", "spin": 1.43}, {"atom": "Hf8", "spin": 0.13, "from_the_added_atom_angstrom": 2.8, "bonds": "O at 2.01, O at 2.02, O at 2.03, O at 2.10, O at 2.11, O at 2.51 Å"}], "other_minima": [{"uncorrected_energy_over_this_in_hse06_ev": 0.28, "unpaired_electrons": 2}, {"uncorrected_energy_over_this_in_hse06_ev": 0.35, "unpaired_electrons": 0}], "unpaired_electrons_tried_in_either_method": [0, 2], "starts": {"HSE06": 3, "r²SCAN": 15}, "largest_force_ev_per_angstrom": 0.022, "relaxed_positions_of_atoms_that_moved_over_0.15_angstrom": {"Hf2": [10.61, 6.05, 9.0], "Hf3": [10.74, 9.17, 4.55], "Hf4": [8.66, 0.49, 9.74], "Hf8": [9.52, 3.58, 7.24], "Hf13": [7.23, 6.58, 8.46], "Hf18": [10.34, 6.25, 2.02], "Hf21": [9.62, 2.54, 1.74], "Hf22": [2.78, 8.44, 3.84], "Hf25": [2.03, 5.54, 0.76], "Hf26": [8.8, 1.1, 5.0], "Hf34": [6.29, 4.01, 5.66], "Hf36": [8.14, 6.49, 5.15], "O37": [8.45, 3.94, 0.78], "O38": [10.07, 8.33, 1.75], "O40": [9.82, 5.88, 3.96], "O45": [8.94, 8.29, 4.21], "O48": [5.85, 7.94, 7.7], "O53": [0.25, 7.0, 7.79], "O54": [10.43, 0.09, 8.86], "O61": [-0.16, 3.79, 8.93], "O64": [1.22, 6.88, 2.07], "O65": [-0.13, 5.34, 0.42], "O68": [4.37, 5.03, 5.49], "O69": [9.96, 1.79, 6.45], "O70": [8.34, 4.43, 5.83], "O73": [10.42, 2.21, -0.25], "O75": [10.89, 4.78, 6.18], "O76": [8.03, 2.34, 8.83], "O78": [7.29, 0.42, 3.24], "O79": [8.39, 7.57, 6.91], "O84": [6.46, 5.8, 6.69], "O89": [6.72, 5.44, 4.05], "O91": [3.68, 8.73, 1.96], "O93": [8.79, 5.15, 8.45], "O94": [8.38, 1.21, 0.87], "O95": [10.21, 9.82, -0.28], "O96": [8.1, 10.42, 5.43], "O103": [7.01, 2.13, 5.19], "O104": [10.49, 11.09, 3.98], "O106": [8.53, 6.53, 1.23], "O108": [10.85, 4.22, 2.25], "Ti109": [9.38, 3.8, 9.98]}}, {"charge": "+1", "unpaired_electrons": 3, "carriers": "on or beside the defect", "formation_energy_in_r2scan_ev": -1.57, "correction_included_in_hse06_ev": 0.32, "bonds_of_the_added_Ti": "O at 2.10, O at 2.13, O at 2.17, O at 2.20, O at 2.32, O at 2.53 Å", "atoms_with_most_spin": [{"atom": "Ti109", "spin": 1.93}, {"atom": "Hf7", "spin": 0.2, "from_the_added_atom_angstrom": 2.8, "bonds": "O at 1.91, O at 2.02, O at 2.07, O at 2.08, O at 2.43 Å"}], "other_minima": [{"uncorrected_energy_over_this_in_hse06_ev": 0.06, "unpaired_electrons": 3}, {"uncorrected_energy_over_this_in_hse06_ev": 0.14, "unpaired_electrons": 1}], "unpaired_electrons_tried_in_either_method": [1, 3], "starts": {"HSE06": 3, "r²SCAN": 19}, "largest_force_ev_per_angstrom": 0.023, "relaxed_positions_of_atoms_that_moved_over_0.15_angstrom": {"Hf3": [10.76, 9.14, 4.59], "Hf4": [8.68, 0.5, 9.68], "Hf8": [9.53, 3.5, 7.35], "Hf26": [8.85, 1.11, 5.03], "Hf30": [5.58, 1.34, 4.07], "Hf36": [8.16, 6.45, 5.18], "O37": [8.65, 4.37, 1.23], "O39": [5.66, 1.06, 9.96], "O40": [9.75, 5.76, 3.95], "O45": [8.97, 8.26, 4.22], "O48": [5.89, 7.91, 7.7], "O54": [10.49, 0.05, 8.93], "O61": [-0.08, 3.81, 8.91], "O68": [4.4, 5.03, 5.49], "O69": [10.12, 1.76, 6.43], "O70": [8.36, 4.35, 5.94], "O75": [10.89, 4.77, 6.18], "O76": [8.06, 2.16, 8.46], "O78": [7.34, 0.45, 3.18], "O79": [8.43, 7.52, 6.94], "O80": [7.54, 10.14, 10.4], "O84": [6.49, 5.78, 6.7], "O90": [5.69, 3.93, 1.43], "O94": [8.18, 1.65, 0.66], "O95": [10.23, 9.81, -0.2], "O96": [8.08, 10.43, 5.42], "O103": [7.04, 2.1, 5.2], "O104": [10.46, 11.05, 3.98], "Ti109": [8.4, 3.51, 10.04]}}, {"charge": "0", "unpaired_electrons": 2, "carriers": "on or beside the defect", "lowest_of_the_charges_tried_at_fermi_levels": "above 4.66 eV", "formation_energy_in_r2scan_ev": 2.08, "bonds_of_the_added_Ti": "O at 2.05, O at 2.13, O at 2.17, O at 2.19, O at 2.25, O at 2.55 Å", "atoms_with_most_spin": [{"atom": "Ti109", "spin": 1.52}, {"atom": "Hf2", "spin": 0.11, "from_the_added_atom_angstrom": 2.7, "bonds": "O at 2.04, O at 2.14, O at 2.15, O at 2.17, O at 2.20, O at 2.20, O at 2.24 Å"}], "other_minima": [{"uncorrected_energy_over_this_in_hse06_ev": 0.26, "unpaired_electrons": 2}, {"uncorrected_energy_over_this_in_hse06_ev": 0.6, "unpaired_electrons": 4}], "unpaired_electrons_tried_in_either_method": [0, 2, 4], "starts": {"HSE06": 3, "r²SCAN": 19}, "largest_force_ev_per_angstrom": 0.054, "relaxed_positions_of_atoms_that_moved_over_0.15_angstrom": {"Hf2": [10.56, 6.11, 9.28], "Hf3": [10.74, 9.12, 4.51], "Hf7": [5.98, 2.97, 9.24], "Hf8": [9.56, 3.61, 7.29], "Hf14": [4.1, 2.79, 0.8], "Hf20": [1.23, 1.36, 0.43], "Hf21": [9.65, 2.45, 1.81], "Hf23": [10.32, 9.0, 8.17], "Hf26": [8.86, 1.08, 5.11], "Hf30": [5.61, 1.38, 4.07], "Hf32": [7.07, 5.43, 0.57], "Hf36": [8.16, 6.5, 5.13], "O37": [8.62, 4.19, 1.22], "O38": [10.24, 7.85, 1.56], "O40": [9.8, 5.78, 3.94], "O47": [3.85, 3.16, 9.61], "O48": [5.9, 7.94, 7.73], "O50": [6.32, 4.98, 9.38], "O53": [0.19, 6.92, 7.84], "O57": [9.05, 7.71, 9.32], "O59": [9.52, 2.56, 3.85], "O61": [-0.22, 3.85, 9.07], "O62": [5.02, 3.37, 3.98], "O65": [0.19, 5.41, 0.66], "O69": [10.01, 1.72, 6.6], "O70": [8.39, 4.39, 5.85], "O72": [6.53, 7.34, 10.37], "O73": [10.44, 2.31, -0.15], "O75": [10.95, 4.69, 6.2], "O76": [8.07, 2.41, 8.92], "O78": [7.32, 0.43, 3.2], "O83": [8.31, -0.87, 8.24], "O84": [6.57, 5.86, 6.65], "O86": [3.55, 4.49, 1.95], "O89": [6.76, 5.44, 4.07], "O90": [5.94, 3.67, 0.68], "O93": [8.84, 5.21, 8.36], "O95": [10.09, 9.98, 0.2], "O96": [8.03, 10.43, 5.42], "O100": [5.64, 3.11, 7.34], "O101": [10.64, 9.79, 6.35], "O103": [7.07, 2.12, 5.22], "O104": [10.47, 11.07, 4.0], "O106": [8.06, 6.73, 1.79], "O108": [10.96, 4.04, 2.27], "Ti109": [9.25, 3.93, 10.09]}}]}